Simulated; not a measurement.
{"formula": "CCl2F2", "space_group": "Fdd2", "property": "effective masses", "method": {"name": "r²SCAN+rVV10 without spin–orbit coupling or phonons, as the bare bands' conductivity masses, averaged over each edge's carriers at 300 K", "program": "The DFT code and BoltzTraP2 26.3.1"}, "notes": ["A carrier's mass is the harmonic mean over directions.", "The distance to the next band is the least at one k-point, among the states within 0.1 eV of the edge.", "Coordinates of k are in the reciprocal axes of the conventional cell.", "The remaining notes are on the crystal's structure and ground state.", "In a crystal of molecules, the gap in r²SCAN+rVV10 was typically 35 to 45% narrower than by G₀W₀ in our tests."], "structure": {"cell": {"a": 10.112, "b": 14.716, "c": 5.047}, "sites": [["C", "8a", 0, 0, 0], ["Cl", "16b", 0.1151, 0.215, 0.4459], ["F", "16b", 0.0379, 0.0684, 0.8438]], "relaxed_in": "r²SCAN+rVV10", "starting_structure": "a calculated one from the Materials Project"}, "values": {"electron_mass_mₑ": 3.2, "electron_masses_by_direction_mₑ": {"along a": 2.1, "along c": 3.4, "along b": 5.5}, "electron_density_of_states_mass_mₑ": 4.8, "effective_density_of_conduction_states_at_300_K_per_cm3": 2.6e+20, "conduction_bottom_at": "near k = (1, 1, 0.28)", "distance_to_the_next_conduction_band_eV": 0.03, "hole_mass_mₑ": 11, "hole_masses_by_direction_mₑ": {"along a": 5.0, "along c": 20, "along b": 36}, "hole_density_of_states_mass_mₑ": 21, "effective_density_of_valence_states_at_300_K_per_cm3": 2.4e+21, "valence_top_at": "near k = (1, 1, 0.15)", "distance_to_the_next_valence_band_eV": 0.0}, "ground_state": {"method": "r²SCAN+rVV10", "program": "dft", "energy_above_hull_meV_per_atom": 29, "magnetic_order": "none"}, "notes_on_the_results": {"notes": ["The valence band comes within 0.02 eV of its top at a point near k = (1, 1, 0.28) too."], "on_the_method": {"known_error": "We have no test on crystals of molecules or on bands as narrow as its electrons' and holes', whose masses depend strongly on the functional, and whose real carriers often hop as small polarons."}}, "run_times": {"this_property": ["r²SCAN+rVV10 single point with band energies, 2 runs (10 atoms, 75 k-points): 7 s (bands at 1 k-point) and 14 s (bands at 57 k-points) on 4 vCPUs (AMD EPYC).", "r²SCAN+rVV10 single point with band energies, 4 runs (10 atoms, 75 k-points): from 9 s (bands at 261 k-points) to 12 s (bands at 320 k-points) on 16 vCPUs (AMD EPYC), summing to 43 s.", "BoltzTraP2, band interpolation and Boltzmann transport (10 atoms, 6 bands, 563 irreducible k-points): 11 s on 4 vCPUs (AMD EPYC).", "Together these used 14 vCPU-minutes."]}}